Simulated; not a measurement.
{"formula": "TlCaTeBr", "space_group": "R3m", "property": "relaxed structure and formation energy", "method": {"name": "r²SCAN+rVV10", "program": "our DFT code", "known_error": "On layered crystals in our tests, it missed measured formation enthalpies by 0.08 eV per atom and volumes by 1.9% on average. Its competing phases and elements may have used any of our builds. Put on one zero, their energies agreed within 0.13 meV per atom in nine of ten, but about one magnetic run in fifty ended in another state."}, "notes": ["A learned potential took the relaxation's first steps, and DFT finished it. No distortion of lower symmetry was looked for, except any that an order of spins or orbitals brings, so the crystal may be unstable against one.", "The values with spin–orbit coupling rest on a further run, with no atom moved. All the others leave it out. In our tests on six compounds, our DFT code and VASP differed by 0.01 eV per atom on average in the coupling's effect on the formation energy.", "The hull is built from a list of measured and predicted phases of these elements, in the same method. Most of those were relaxed by a learned potential and then loosely by DFT, which in a few left the potential's cell as it was.", "Without spin–orbit coupling, which lowers free atoms of Tl, Pb, Bi and Po, the cohesive energy is too high.", "Our list of phases has no other structure of this formula, so none was compared.", "Without spin–orbit coupling, the gap in r²SCAN+rVV10 of a halide of Tl or Pb is typically about 10% too narrow.", "With spin–orbit coupling a gap in r²SCAN+rVV10 is usually too narrow, so it needn't be nearer the real one than the gap without."], "values": {"formation_energy_eV_per_atom": -1.437, "energy_above_hull_meV_per_atom": 35, "cohesive_energy_eV_per_atom": 3.58, "band_gap_eV": 2.47, "gap_is_direct": false, "least_direct_gap_eV": 2.76, "density_g_per_cm3": 5.46, "volume_Å3_per_atom": 34.34, "magnetic_order": "none", "formation_energy_with_spin_orbit_eV_per_atom": -1.404, "band_gap_with_spin_orbit_eV": 2.0, "least_direct_gap_with_spin_orbit_eV": 2.47, "dimensions_of_bonding": 2, "is_polar": true, "nearest_neighbours_Å": {"Ca–Br": 2.99, "Ca–Te": 3.11, "Tl–Te": 3.22}, "neighbours": {"Tl": "3 Te at 3.22 Å [TlTe₃ trigonal pyramid]", "Ca": "3 Br at 2.99 Å and 3 Te at 3.11 Å [CaBr₃Te₃ octahedron, angles 87 to 95°]", "Te": "3 Ca at 3.11 Å and 3 Tl at 3.22 Å", "Br": "3 Ca at 2.99 Å"}, "lowest_mixture_of_other_formulas": [{"formula": "TlCaBr3", "space_group": "Cmcm", "share_of_atoms": 0.417, "formation_energy_eV_per_atom": -1.785, "structure_is_from": "the Materials Project"}, {"formula": "CaTe", "space_group": "Fm-3m", "share_of_atoms": 0.333, "formation_energy_eV_per_atom": -1.927, "structure_is_from": "the Materials Project"}, {"formula": "Tl2Te", "space_group": "C2/c", "share_of_atoms": 0.25, "formation_energy_eV_per_atom": -0.342, "structure_is_from": "the Materials Project"}], "energy_above_that_mixture_meV_per_atom": 35}, "structure": {"cell": {"a": 4.41, "c": 24.465}, "sites": [["Tl", "3a", 0, 0, 0], ["Ca", "3a", 0, 0, 0.1792], ["Te", "3a", 0, 0, 0.5858], ["Br", "3a", 0, 0, 0.7817]], "relaxed_in": "r²SCAN+rVV10", "before_relaxation": {"source": "a calculated one from the Alexandria database", "space_group": "R3m", "cell": {"a": 4.478, "c": 25.395}, "sites": [["Tl", "3a", 0, 0, 0], ["Ca", "3a", 0, 0, 0.1847], ["Te", "3a", 0, 0, 0.5887], ["Br", "3a", 0, 0, 0.7898]]}}, "notes_on_the_results": {"notes": ["Through its 3 Te, Tl shares edges with 3 Ca, and corners with 6 Tl (Tl–Te–Tl 86°) and 3 Ca. Through its 3 Te and 3 Br, Ca shares edges with 3 Tl and 6 Ca, and corners with 3 Tl.", "The strongest bonds, judged by their lengths, form layers, and the shortest contact between those is Tl–Br at 3.80 Å.", "The formation energy is relative to hcp Tl, fcc Ca, trigonal Te and solid Br₂.", "No moments survive from a start with parallel spins.", "The band gap is indirect, from the zone-boundary point k = (0, 0, 1.5) to the zone-boundary point k = (0.5, 0, 0.5). The least direct gap lies at the zone-boundary point k = (0, 0, 1.5). Here k is in the reciprocal axes of the conventional cell."]}, "run_times": {"relaxation_and_ground_state": ["The learned potential PET-MAD, first guess at the structure, which DFT may not use (4 atoms): 19 s on 4 vCPUs (Intel Xeon).", "Our DFT code, r²SCAN+rVV10 single point, 2 runs (4 atoms): 6 s (49 k-points) and 9 s (64 k-points, spin-polarised) on 4 vCPUs (Intel Xeon).", "Our DFT code, r²SCAN+rVV10 relaxation, 2 runs (4 atoms): 14 s (64 k-points, 7 steps) and 15 s (338 k-points, 2 steps) on 4 vCPUs (Intel Xeon).", "Our DFT code, r²SCAN+rVV10 single point with band energies, 2 runs (4 atoms, 75 k-points): 7 s (bands at 8 k-points) and 11 s (bands at 51 k-points) on 4 vCPUs (Intel Xeon).", "Our DFT code, r²SCAN+rVV10+SOC single point with band energies (4 atoms, 49 k-points, bands at 10 k-points): 10 s on 4 vCPUs (Intel Xeon).", "Our DFT code, r²SCAN+rVV10+SOC single point with band energies (4 atoms, 49 k-points, with a search for the band edges over many further k-points): 6 s on 16 vCPUs (Intel Xeon).", "Together these used 7.7 vCPU-minutes."]}}